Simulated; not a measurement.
{"formula": "Rb2KSbCl6", "space_group": "P2_1/c", "property": "orbital make-up of the electronic states", "method": {"name": "r²SCAN+rVV10, with Löwdin's projections of the states", "program": "our DFT code", "known_error": "In our tests on 61 crystals, our DFT code and VASP agreed within 0.05 eV on a centre and 1 point on a share nine times in ten, but another choice of orbitals often changes a share by 10 to 60% of itself, and typically moves a centre by 0.1 eV, or by 0.3 for an early metal's d and 0.7 for a metal's p."}, "notes": ["Our DFT code projects the states on free atoms' orbitals, made orthogonal by Löwdin's method, and our own script averages over energy, so counts and shares are approximate.", "A shell's centre is the mean energy of the middle 80% of its filled states, over all its element's atoms, and its marks are the means around their 10% and 90% points. Its count includes its share of the bonds, so a formally empty shell has one too.", "Energies are from the valence-band top, and states are counted down to −17 eV. A shell may have gaps between its marks, so its centre is a mean and needn't be a level. Weight in a distant band can pull a mark far out, and the centre too.", "The shares of the highest filled and the lowest empty state are means over any states that are degenerate with them. Those within 0.3 eV can differ, since a flatter band nearby can outweigh that state.", "The rest of the states lies in shells that aren't named, such as most elements' outer s, or in no orbital, as between the atoms. Most metals' empty p shells aren't projected on, so their neighbours' counts and shares take in part of that weight.", "These states are calculated without spin–orbit coupling, which would split Rb 4p and Sb 5p.", "The remaining notes are on the crystal's structure and ground state.", "The gap of a halide in r²SCAN+rVV10 is typically 25 to 35% too narrow, by our tests.", "With spin–orbit coupling a gap in r²SCAN+rVV10 is usually too narrow, so it needn't be nearer the real one than the gap without."], "values": {"filled_shells": {"Rb 4p": {"electrons_per_atom": 6.0, "centre_eV": -9.46, "lower_mark_eV": -9.5, "upper_mark_eV": -9.4}, "K 3p": {"electrons_per_atom": 6.0, "centre_eV": -12.16, "lower_mark_eV": -12.2, "upper_mark_eV": -12.1}, "Sb 5s": {"electrons_per_atom": 2.0, "centre_eV": -6.87, "lower_mark_eV": -11.8, "upper_mark_eV": -0.1}, "Sb 5p": {"electrons_per_atom": 1.9, "centre_eV": null, "lower_mark_eV": null, "upper_mark_eV": -3.8}, "Cl 3p": {"electrons_per_atom": 5.6, "centre_eV": -2.07, "lower_mark_eV": -3.6, "upper_mark_eV": -1.3}}, "shares_within_0.3_eV_of_the_valence_band_top_percent": {"Cl 3p": 73, "Sb 5s": 24, "the rest": 3}, "shares_within_0.3_eV_of_the_conduction_band_bottom_percent": {"Sb 5p": 59, "Cl 3p": 24, "the rest": 17}, "shares_of_the_highest_filled_state_percent": {"Cl 3p": 74, "Sb 5s": 24, "the rest": 2}, "shares_of_the_lowest_empty_state_percent": {"Sb 5p": 58, "Cl 3p": 19, "the rest": 23}}, "structure": {"cell": {"a": 7.371, "b": 8.017, "c": 13.143, "beta": 124.81}, "sites": [["Rb", "4e", 0.2811, 0.0815, 0.7506], ["K", "2a", 0, 0, 0], ["Sb", "2d", 0.5, 0, 0.5], ["Cl", "4e", 0.1588, 0.0325, 0.2662], ["Cl", "4e", 0.2517, 0.675, 0.0492], ["Cl", "4e", 0.3887, 0.2152, 0.056]], "relaxed_in": "r²SCAN+rVV10", "starting_structure": "a calculated one from the Alexandria database"}, "ground_state": {"method": "r²SCAN+rVV10", "program": "our DFT code", "energy_above_hull_meV_per_atom": 15, "magnetic_order": "none"}, "notes_on_the_results": {"notes": ["Part of Sb 5p lies far down, among the s bands, which pull its lower mark down to −14.5 eV, and can pull its centre too, which comes out at −5.11 eV, so neither is given as a value.", "The highest energy at which Rb 4p holds most of the states is −9.39 eV, and the next band begins 1.00 eV above that. The highest energy at which K 3p holds most of the states is −12.09 eV, and the next band begins 2.55 eV above that."]}, "run_times": {"this_property": ["Our DFT code, r²SCAN+rVV10 single point with density of states (20 atoms, 36 k-points, 336-point k-mesh for the density of states): 88 s on 16 vCPUs (Intel Xeon)."]}}